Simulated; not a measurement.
{"property": "adsorption energy", "adsorbate": "NO", "adsorbate_name": "nitric oxide", "adsorbate_formula": "NO", "surface": "bare Ti(0001)", "series": ["Adsorption of light diatomic gases on bare Ti(0001), changing the molecule", "Adsorption of NO on the close-packed faces of bare metals, changing the metal"], "definition": "The energy of the slab with one adsorbate, less those of the relaxed clean slab and the free adsorbate, so that a negative one means binding. It has no zero-point, thermal or spin–orbit term.", "method": "Plane-wave PAW DFT, with a dipole correction and Gaussian smearing of 0.2 eV, extrapolated to none. r²SCAN+rVV10 relaxed the slabs at a cutoff of 570 eV with a shifted 2×2 mesh, and their energies are single points with a Γ-centred 3×3 mesh. rev-vdW-DF2, vdW-DF2 and RPBE each relaxed the lowest structure and its references again, with no search of its own (so a looser form may be lower in it) and with the slab scaled to its own lattice, at 510 eV (570 for vdW-DF2). The free adsorbate is in a box, at Γ with 0.01 eV of smearing. The DFT code's cutoffs are the middle of a smooth edge, and its single points have its search for lower electronic states. Its runs with the adsorbate are spin-polarised, with a free moment.", "slab": "The slab was cut from the bulk crystal, with 4 atomic layers. The lowest 2 are held at the bulk's places. Its cell has 64 Ti, and one adsorbate on one side, which is 0.84 per nm².", "search": "The learned potential PET-MAD with D3 and another learned potential proposed poses from 208 starts and 24 further moves. DFT took a few steps in 8 trials, and went on to relax 5. The search was for the whole molecule, and didn't look for its reactions, whose products may lie much lower. Starts were put in contact, so a barrier may lie between the gas and a structure here.", "known_errors": "Against 21 measured energies of atoms, CH₃, CO and NO on late transition metals, most at a higher coverage than ours, r²SCAN+rVV10 failed our check. It missed them by 0.55 eV on average (23% of their mean), always binding too strongly, and changes between like cases by 0.14 eV (38%). The other methods' errors in the energies were 20% in rev-vdW-DF2, 8% in vdW-DF2 and 8% in RPBE. For CO and NO alone r²SCAN+rVV10's error was 51%, and it put CO on another site on 4 of 5 metals where it is measured on top. Against the RPA on its own structures, on Cu, Ru, Mo and TiN, r²SCAN+rVV10 bound molecules more strongly by 0.42 eV on average (44%, in 38 cases), and atoms and radicals by 0.45 eV (12%, in 17). rev-vdW-DF2 did so by 21% and 13%. In 70 random cases, two searches that were at least as thorough as this one differed by over 0.05 eV in five (by up to 1.2 eV, or about 50%), and in a sixth only one of them found a minimum with the molecule whole. So a lower structure is missed in a few per cent or more. In 25 cases, 1.3 to 2 times the area moved the energy by 0.02 eV on average (1%), and 0.19 at most. On ten metallic faces two more held layers moved CO's and O's energies by 0.06 eV on average (2%), and by 0.13 at most.", "notes": ["This slab's lowest state is magnetic in r²SCAN+rVV10, and more weakly so in RPBE, which wasn't checked against a measurement.", "That magnetism lowers the clean slab by 3.4 eV in r²SCAN+rVV10, which is probably much exaggerated."], "doubts": ["Some of these results are doubtful; see the notes after them."], "adsorption_energy_eV": {"r²SCAN+rVV10": -5.86, "rev-vdW-DF2": -5.9, "vdW-DF2": null, "RPBE": -4.92}, "why_null": {"vdW-DF2": "It didn't keep this form in that functional. It is split into N (bonded to the surface's Ti) and O (bonded to the surface's Ti). Within the adsorbate 1 N–O bond opened."}, "agreement": "The 3 functionals agree on the sign. They span 0.98 eV, or 17% of r²SCAN+rVV10's value.", "lower_product_from_another_start": {"about": "So in r²SCAN+rVV10 the whole adsorbate is at best metastable. The barrier to this wasn't calculated and may be high, and other products may lie lower.", "binding": "It is split into N (bonded to the surface's Ti) and O (bonded to the surface's Ti). Within the adsorbate 1 N–O bond opened.", "energy_from_the_same_zero_eV": {"r²SCAN+rVV10": -10.09, "rev-vdW-DF2": -9.98, "vdW-DF2": -9.8, "RPBE": -9.0}}, "log10_of_the_desorption_rate_per_s": {"about": "Only an estimate, which takes the binding energy for the barrier. Its prefactor of 1e15 per second is assumed, and could be off by two or three powers of ten. Each 0.1 eV of error in the energy is about another, and r²SCAN+rVV10 mostly binds too strongly, so the true rate is probably higher, and may lie outside the range. A reaction may come first.", "150 °C": {"r²SCAN+rVV10": -55, "range_over_the_functionals": [-55, -44]}, "300 °C": {"r²SCAN+rVV10": -37, "range_over_the_functionals": [-37, -28]}}, "in_r²SCAN+rVV10": {"geometry": {"about": "A bond here is a distance within 0.4 Å of the sum of two covalent radii, or 0.3 Å with H.", "binding": "Its N is bonded to 3 Ti of the surface; its O is bonded to 3 Ti of the surface.", "bonds_to_the_surface": {"adsorbate N to surface Ti": {"ang": [1.93, 2.04, 2.04], "bond_index_ICOBI": [0.72, 0.48, 0.48]}, "adsorbate O to surface Ti": {"ang": [2.09, 2.12, 2.12], "bond_index_ICOBI": [0.34, 0.28, 0.28]}}, "height_of_its_lowest_N_over_the_outermost_Ti_ang": 1.17, "its_most_changed_bonds_free_and_adsorbed_ang": {"N–O": [[1.146, 1.423]]}, "largest_move_in_the_slab_but_for_H_ang": {"Ti": 0.24}, "shortest_distance_to_its_periodic_images_ang": 10.51}, "parts_of_the_energy_eV": {"straining_the_slab": 0.25, "straining_the_adsorbate": 2.17, "joining_the_two_in_those_shapes": -8.28}, "rVV10's_term_within_the_whole_eV": -0.18, "bader_charges_e": {"warning": "Some basins in these runs were ill defined or lay off the nuclei, so these charges are less sure than usual.", "net_on_the_adsorbate's_atoms": -1.77, "at_its_closest_bonds_before_and_after": {"adsorbate N": [0.45, -0.9], "adsorbate O": [-0.45, -0.87], "surface Ti": [-0.14, 0.6]}}, "dipole_of_the_free_adsorbate_debye": 0.18, "work_function_clean_and_covered_eV": [4.06, 4.16], "d_band_centre_of_the_clean_site_from_the_fermi_level_eV": {"Ti": 1.1}, "moments_muB": {"free_adsorbate": 1.0, "clean_slab": 0.57, "slab_with_the_adsorbate": 3.45, "of_which_on_the_adsorbate_by_hirshfeld": -0.03, "sum_of_the_slab's_atoms'_sizes_clean_and_covered": [64.8, 58.9]}, "vibrations": {"about": "Harmonic and unscaled. The slab is fixed but for atoms bonded to the adsorbate (unless 6.5 or more times as heavy as their partner), so some modes are partly the slab's. The zero-point change is with all of it fixed. The adsorbed list has only modes with over 12% of their kinetic energy on the adsorbate. Modes against the surface are rough, and those under 100 cm⁻¹ aren't listed.", "free_per_cm": [1957], "adsorbed_per_cm": [898, 517, 445, 415, 338, 275, 271, 238, 209, 195, 155, 136, 124], "change_of_zero_point_energy_on_adsorption_eV": 0.04}, "other_relaxed_structures": [{"binding": "Its N is bonded to 3 Ti of the surface; its O is bonded to 3 Ti of the surface.", "closest_bonds": ["adsorbate N to surface Ti, 1.94 Å", "adsorbate N to surface Ti, 2.08 Å"], "energy_from_the_same_zero_eV": -5.75}], "structure": {"about": "In Å, from the slab's nearest atom, with z along the outward normal.", "cell_ang": [[11.71, 0.0, 0.0], [-5.855, 10.141, 0.0], [0.0, 0.0, 24.0]], "adsorbate": ["N -1.44 -0.83 0.97", "O -2.67 -1.54 1.16"], "nearest_atoms_of_the_slab": ["Ti 0.00 0.00 0.00", "Ti -2.84 0.08 -0.20", "Ti -1.36 -2.50 -0.20", "Ti -4.12 -2.38 -0.08", "Ti -2.81 -1.63 -2.44", "Ti 1.62 -2.49 -0.29", "Ti -1.34 2.65 -0.29", "Ti -1.31 0.89 -2.40", "Ti 0.12 -1.58 -2.40", "Ti -2.82 -5.08 -0.29", "Ti -5.80 0.10 -0.29"]}}, "as_the_other_functionals_relaxed_it": {"rev-vdW-DF2": {"lattice_longer_by_percent": -0.4, "bond_from_its_N_to_Ti_ang": 1.93}, "RPBE": {"lattice_longer_by_percent": 1.4, "bond_from_its_N_to_Ti_ang": 1.95}}, "orbital_levels_from_the_vacuum_eV": {"about": "An empty level within 1.2 eV of the vacuum is left out.", "r²SCAN+rVV10": {"free_adsorbate": {"highest_filled": -4.91, "lowest_empty": -3.91}}}, "notes_on_the_results": {"doubts": ["In rev-vdW-DF2, the DFT code gave the warning unconfirmed_state for the slab with the adsorbate.", "In rev-vdW-DF2, the DFT code gave the warning unconfirmed_state for the clean slab."]}, "runs_below": "They are those on the slab with its adsorbate, and any that ran out of memory. The references' had like inputs, and are left out with their warnings. The first steps were stopped after six on purpose, which the DFT code can call a failure.", "run_times": ["relaxations with a learned potential, and not DFT (66 atoms): 24 s on one shared H100.", "search for poses with the learned potential PET-MAD-S 1.6.0 and D3 (66 atoms): 327 s on 16 vCPUs (AMD EPYC).", "r²SCAN+rVV10 first steps from several poses in the DFT code, 3 runs (66 atoms): 363 to 2,512 s each on 8 vCPUs (AMD EPYC, Intel Xeon).", "r²SCAN+rVV10 relaxation, 2 runs (66 atoms): 365 to 524 s each on 8 vCPUs (AMD EPYC, Intel Xeon).", "r²SCAN+rVV10 forces at displaced structures, for vibrations, in the DFT code (66 atoms): 5,526 s on 8 vCPUs (AMD EPYC).", "r²SCAN+rVV10 single point, 3 runs (66 atoms): 536 to 767 s each on 16 vCPUs (AMD EPYC, Intel Xeon).", "rev-vdW-DF2 relaxation, 2 runs (66 atoms): 448 to 884 s each on 8 vCPUs (AMD EPYC, Intel Xeon).", "rev-vdW-DF2 single point, 2 runs (66 atoms): 1,466 to 3,334 s each on 16 vCPUs (Intel Xeon).", "vdW-DF2 relaxation, 2 runs (66 atoms): 1,492 to 2,159 s each on 8 vCPUs (Intel Xeon).", "vdW-DF2 single point, 2 runs (66 atoms): 480 to 654 s each on 16 vCPUs (AMD EPYC).", "RPBE relaxation, 2 runs (66 atoms): 208 to 273 s each on 8 vCPUs (AMD EPYC).", "RPBE single point, 2 runs (66 atoms): 291 to 337 s each on 16 vCPUs (AMD EPYC)."]}